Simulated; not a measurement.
{"formula": "Cs2Sc2ZrSe6", "space_group": "C2/m", "property": "band gap", "method": {"name": "HSE06, without phonons or spin–orbit coupling, but for the values that name the coupling", "program": "dft", "known_error": "In our tests on 150 semiconductors to which it gave 1 to 4 eV, HSE06 missed the measured gap by 0.3 eV on average, and was up to about 1 eV too narrow in ionic ones."}, "notes": ["The change that spin–orbit coupling makes to the gap is from HSE06 made self-consistent with it.", "In our tests on 16 gaps under 4 eV, HSE06 with the coupling was 0.2 eV narrower than measured on average, and it can be 1 eV narrower in an ionic crystal.", "Coordinates of k are in the reciprocal axes of the conventional cell."], "values": {"band_gap_eV": 1.87, "gap_type": "indirect", "valence_top_at": "Γ", "conduction_bottom_at": "zone-boundary point k = (0, 1, 0)", "least_direct_gap_eV": 2.56, "least_direct_gap_at": "Γ", "band_gap_with_spin_orbit_eV": 1.71, "least_direct_gap_with_spin_orbit_eV": 2.38}, "structure": {"cell": {"a": 6.764, "b": 11.722, "c": 8.757, "beta": 105.04}, "sites": [["Cs", "4g", 0, 0.1669, 0], ["Sc", "4h", 0, 0.3328, 0.5], ["Zr", "2c", 0, 0, 0.5], ["Se", "4i", 0.2737, 0, 0.3218], ["Se", "8j", 0.227, 0.1645, 0.6785]], "relaxed_in": "r²SCAN+rVV10", "starting_structure": "a calculated one from the Alexandria database"}, "ground_state": {"method": "r²SCAN+rVV10", "program": "dft", "energy_above_hull_meV_per_atom": 0, "band_gap_eV": 1.38, "magnetic_order": "none"}, "run_times": {"this_property": ["HSE06 single point with band energies, 2 runs (11 atoms): 23 s (45 k-points, bands at 5 k-points) and 31 s (12 k-points, bands at 4 k-points) on 16 vCPUs (Intel Xeon).", "r²SCAN+SOC single point with band energies (11 atoms, 18 k-points, with a search for the band edges over many further k-points): 15 s on 16 vCPUs (Intel Xeon).", "HSE06+SOC single point (11 atoms, 12 k-points): 91 s on 16 vCPUs (Intel Xeon).", "r²SCAN single point, 2 runs (11 atoms): 10 s (30 k-points) and 40 s (120 k-points) on 4 vCPUs (Intel Xeon).", "r²SCAN single point with band energies (11 atoms, 30 k-points, bands at 76 k-points): 8 s on 16 vCPUs (Intel Xeon).", "r²SCAN single point with band energies (11 atoms, 30 k-points, bands at 10 k-points): 11 s on 4 vCPUs (Intel Xeon).", "Together these used 49 vCPU-minutes."]}}